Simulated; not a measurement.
{"what": "The passage of one Ni atom through monolayer 1H-MoS₂ with a vacancy of one Mo and all its six S neighbours.", "series": ["Metals through monolayer 1H-MoS₂ with a vacancy of one Mo and all its six S neighbours (the metal changes)", "Ni through openings in monolayer 1H-MoS₂ (the opening changes)"], "method": "Plane-wave PAW DFT in our DFT code, with a smooth cutoff about 480 eV, Gaussian smearing of 0.01 eV, a dipole correction and a search for lower electronic states at each minimum and top. Structures, and every value that names no other method, are from r²SCAN+rVV10 on Γ alone, at its own lattice constant. The values of HSE06+rVV10, rev-vdW-DF2, RPBE are single points at those structures, and not their own minima or saddles. HSE06's rVV10 has our DFT code's own fitted damping. RPBE has no dispersion. Each value under energies includes the change that r²SCAN+rVV10 gave on a Γ-centred 3×3 k-mesh. The periodic cell is neutral, with one guest, and the sheet free-standing, with no substrate, metal film or field. Energies are static, with no zero-point or thermal terms, and with collinear spin and no spin–orbit coupling.", "search": "The learned potential PET-MAD-S 1.6 proposed the structures: it dropped the atom on up to ten spots of each face (or of one, where they're alike) and put it at 16 random places in the sheet, all within 3.8 Å of the defect's middle. The minima and tops given here were then relaxed in r²SCAN+rVV10, with every atom free and the cell fixed, the tops by a climbing elastic band. The atom was also dropped into the widest channel in r²SCAN+rVV10 itself. The path is the lowest over all those hops, which may be joined through copies by symmetry. Hops that looked far lower than the highest weren't climbed. No path was tried on which the atom stays behind in place of one of the sheet's, so a lower route may exist.", "lab_check": "The barriers are unchecked, as we found no measured one for a metal's passage through a known opening. Against related measurements, mostly on supported sheets or bulk crystals, r²SCAN+rVV10 missed two of our marks. Taking a top under the free atom's energy plus 0.3 eV as passable, it gave 4 of 5 reported outcomes (3 of them inferred with DFT's help), but not the only one that was blocked, Au at bilayer silica. For K on graphene it gave a binding 46% (0.46 eV) stronger, and a height just over 7% lower, than those on graphite, against marks of 25% and 7%. It met our marks on 6 bond lengths in graphene's holes (1.2% off on average; 4 are EXAFS fits of N-doped carbon powders) and on adatoms' sites and magnetism (5 of 6 right, but not Co's site).", "known_errors": "The search can miss a lower path or minimum. A second one, with other random starts and twice the effort, moved 5 of 58 random cases' barriers by over 0.1 eV: one down by 0.4 eV (53%), and four up by 8 to 14%. Another learned potential led DFT to a barrier over 0.1 eV lower in 2 of 27 (by 4 to 5%), and to such a deeper minimum in 1 of 28 (by 7% of its binding). Cells about twice as large moved 10 barriers by 0.05 eV on average (1.5% of their mean, but 45% of the smallest), and their binding energies by up to 7%, though the cases that depend most on the k-mesh weren't among them. In 4 cases VASP, on the same structures, differed by up to 0.02 eV in the barrier (at most 8%) and up to 0.13 eV in the binding energy (29% of that one).", "definitions": "A minimum counts if the guest has pulled none of the sheet's atoms from its place and lies within 4.6 Å of the defect's axis, or else only where no other was found. A landing is the lowest such one that an atom dropped from that side relaxed into, which can lie within the sheet, or at which the proposed paths stopped at over 2.1 Å from the middle on that side, if the way from there has the same top. A barrier is the path's top over that landing, so it leaves out the energy to get away again afterwards. The binding energy is the free atom's and the empty sheet's, less that of the deepest minimum that counts, which needn't lie on the path. A height is over the sheet's middle plane, as that lies about the atom. The solid metal is fcc Ni.", "empty_sheet": {"cell": "Mo26S48", "unstrained_lattice_constant_A": 3.172, "faces_are_alike": true, "widest_straight_channel_radius_to_the_nuclei_A": 3.09, "cell_moment_muB": {"r²SCAN+rVV10": 6.0, "HSE06+rVV10": 6.0, "rev-vdW-DF2": 6.0, "RPBE": 6.0}, "highest_filled_and_lowest_empty_level_from_the_upper_vacuum_eV": {"r²SCAN+rVV10": [-5.71, -5.42], "HSE06+rVV10": [-6.04, -5.33]}, "about": "This is the lowest form that was found from starts near the plain cut. One whose atoms have hopped to other sites could be lower.", "largest_move_as_the_opening_relaxed_A": 0.31}, "free_atom_moment_muB": {"r²SCAN+rVV10": 2.0, "HSE06+rVV10": 2.0, "rev-vdW-DF2": 2.0, "RPBE": 2.0}, "outcome": "From above the atom relaxes as far as it does from below, so no barrier was found on the way in. What holds it back is the depth of its minimum. Another drop stopped further out, at a height of 2.1 Å and 1.8 eV higher in r²SCAN+rVV10, and the hop in from there wasn't climbed. In r²SCAN+rVV10 the opening holds the atom 2.2 eV more tightly than the perfect sheet does, so getting away costs more than passing.", "energies": {"barrier_from_above_eV": {"r²SCAN+rVV10": 0.0}, "binding_energy_eV": {"r²SCAN+rVV10": 5.44, "HSE06+rVV10": 4.86, "rev-vdW-DF2": 5.62, "RPBE": 4.95}, "deepest_minimum_over_the_solid_metal_eV": {"r²SCAN+rVV10": -0.6}, "deepest_minimum_over_an_adatom_on_the_perfect_sheet_eV": {"r²SCAN+rVV10": -2.17, "HSE06+rVV10": -2.55, "rev-vdW-DF2": -2.2, "RPBE": -2.3}}, "agreement": {"binding_energy": "The 4 functionals span 0.76 eV (14% of r²SCAN+rVV10's value), and agree on the sign."}, "landing_from_above": {"height_A": 0.0, "nearest_neighbours_A": {"Mo": [2.99, 2.99, 2.99, 2.99, 2.99, 2.99]}, "guest_hirshfeld_moment_muB": 1.49, "guest_bader_charge_e": -0.02, "largest_move_of_a_sheet_atom_A": 0.16, "cell_moment_muB": {"r²SCAN+rVV10": 6.0, "HSE06+rVV10": 6.0, "rev-vdW-DF2": 2.0, "RPBE": 2.0}, "highest_filled_and_lowest_empty_level_from_the_upper_vacuum_eV": {"r²SCAN+rVV10": [-5.86, -5.47], "HSE06+rVV10": [-6.1, -5.47]}}, "structures": {"about": "Cartesian positions in Å, from r²SCAN+rVV10, of the guest and of 24 of the sheet's atoms about its way.", "cell": [[14.276, 8.242, 0.0], [-14.276, 8.242, 0.0], [0.0, 0.0, 17.0]], "empty": ["Mo 3.09 -0.19 0.00", "S 4.68 -0.92 1.57", "S 4.68 -0.92 -1.57", "S -2.93 1.67 1.52", "S -2.93 1.67 -1.52", "Mo -1.41 2.75 0.00", "S -1.55 4.52 1.56", "S -1.55 4.52 -1.56", "Mo 1.41 2.75 0.00", "S 2.93 1.67 1.52", "S 2.93 1.67 -1.52", "S 1.55 4.52 1.56", "S 1.55 4.52 -1.56", "Mo -1.73 -2.60 0.00", "S 0.00 -3.36 1.51", "S 0.00 -3.36 -1.51", "Mo 1.73 -2.60 0.00", "S 3.16 -3.60 1.57", "S 3.16 -3.60 -1.57", "S -3.16 -3.60 1.57", "S -3.16 -3.60 -1.57", "S -4.68 -0.92 1.57", "S -4.68 -0.92 -1.56", "Mo -3.09 -0.19 0.00"], "landing_from_above": ["Ni 0.00 0.00 0.00", "Mo 2.98 -0.11 0.00", "S 4.63 -0.89 1.54", "S 4.63 -0.89 -1.54", "S -2.93 1.69 1.55", "S -2.93 1.69 -1.55", "Mo -1.40 2.64 0.00", "S -1.55 4.46 1.54", "S -1.55 4.46 -1.54", "Mo 1.40 2.64 0.00", "S 2.93 1.69 1.55", "S 2.93 1.69 -1.55", "S 1.55 4.46 1.54", "S 1.55 4.46 -1.54", "Mo -1.59 -2.53 0.00", "S 0.00 -3.39 1.55", "S 0.00 -3.39 -1.55", "Mo 1.59 -2.53 0.00", "S 3.09 -3.57 1.54", "S 3.09 -3.57 -1.54", "S -3.09 -3.57 1.54", "S -3.09 -3.57 -1.54", "S -4.63 -0.89 1.54", "S -4.63 -0.89 -1.54", "Mo -2.98 -0.11 0.00"]}, "run_times": ["relaxation with r²SCAN+rVV10 in our DFT code (3 atoms): 6 s on 8 vCPUs (AMD EPYC).", "starting structures, relaxed by the learned potential PET-MAD-S 1.6 (74 atoms): 49 s on 4 vCPUs (AMD EPYC).", "r²SCAN+rVV10 relaxations in our DFT code, with searches for lower electronic states, 23 runs (74 to 75 atoms): 299 to 1,547 s each on 16 vCPUs (AMD EPYC, Intel Xeon).", "a search for resting places and paths, by the learned potential PET-MAD-S 1.6 (75 atoms): 166 s on 8 vCPUs (AMD EPYC).", "single points in our DFT code, with searches for lower electronic states, by r²SCAN+rVV10, rev-vdW-DF2, RPBE, 3 runs (1 to 75 atoms): 107 to 2,424 s each on 16 vCPUs (AMD EPYC).", "HSE06+rVV10 single point in our DFT code, started from r²SCAN+rVV10's, with searches for lower electronic states, 3 runs (1 to 75 atoms): 30 to 132 s each on one H200.", "r²SCAN+rVV10 relaxation of the solid metal in our DFT code (1 atoms): 8 s on 8 vCPUs (AMD EPYC)."]}